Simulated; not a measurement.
{"property": "capture of carriers at a defect's level", "host": "α-quartz SiO₂", "formula": "SiO2", "space_group": "P3_221", "defect": "C on a site of O next to an interstitial K", "symbol": "C_O–K_i", "level": "(0/-1)", "series": ["Capture at the levels of C_O–K_i in α-quartz SiO₂", "Capture at the (0/-1) level of C_O in α-quartz SiO₂, alone and with a neighbouring defect", "Capture at the (0/-1) level of K_i in α-quartz SiO₂, alone and with a neighbouring defect"], "method": "Every value is calculated by DFT, and not measured, in our plane-wave PAW DFT code. Each is under its method's name: the screened hybrid HSE06; DD-r²SCAN, which is r²SCAN with a share of 1/ε∞ = 0.417 of unscreened exact exchange; the middle-range hybrid HISS; or plain r²SCAN, whose gap is too narrow. The cell has 144 sites, on r²SCAN's lattice, with one mean-value k-point and smooth cutoffs centred on 510 eV (HSE06 and HISS) and 540 eV (DD-r²SCAN and r²SCAN). Each charge's start came from a search of many sites, shapes and spins in r²SCAN and HSE06, on an earlier build. HSE06 relaxed those starts. To find two states that a downhill path joins, one charge's structure is then given the other charge and relaxed. Each method relaxed both states at those spins, and followed each along the line through the minima, with closed shells kept unpolarised. Lower electronic states were searched for at both minima's structures, and not at the other points. The points take a looser SCF tolerance than the default, which moved a test's energy by under 0.2 meV. Where the carrier leaves its orbital on the defect, the difference of the two curves is extended as a straight line. Levels have Kumagai and Oba's correction (Phys. Rev. B 89, 195205), and count from that method's own band edges. The ions beyond the cell are added, as a second vibration that a point charge displaces, to the relaxation energies, Huang–Rhys factors, light, barriers and cross-sections. Cross-sections follow Alkauskas, Yan and Van de Walle (Phys. Rev. B 90, 075202), on each method's anharmonic curves. All take HSE06's electron–phonon coupling with the bands within 26 meV of the edge, uncorrected for the cell's charge, and a point charge's Sommerfeld factor at HSE06's harmonic mean mass. That analysis is by our own code. There is no spin–orbit coupling, dispersion term, vibrational entropy or narrowing of the gap by vibrations.", "lab_check": {"result": "This kind missed most of the marks that were set before it was compared with measurements. Only its levels passed. The figures are HSE06's, mostly for Si, Ge and GaN, and no gate oxide or silicon nitride was checked.", "levels": "Passed in HSE06 and DD-r²SCAN, and missed in the other two. 55 of 57 were found, and missed by 0.13 eV on average (10% of the gap), and by up to 0.67. DD-r²SCAN's missed by 0.13, HISS's by 0.18 and r²SCAN's by 0.28. Differences within a host missed by 0.14 eV, which is 90% of their mean size, though those over 0.2 eV had the right sign in 93% of pairs. The only three in oxides (Ga₂O₃ and ZnO) were all about 0.4 eV too shallow (34 to 71% of their depth). HSE06's gaps of GaN and AlN are 8% too narrow, and the other hybrids' 5 to 16% too wide. Oxides' gaps may be further off.", "relaxation_energies": "Missed. 20 were too large by 0.17 eV on average (53% of the measured mean), as an offset and not a factor, and the other hybrids' were larger still. In GaN about 0.07 eV of that comes from how the measured ones are defined. Changes within a host were good to 28%, and those over 0.1 eV had the right sign in 96% of pairs. Ten phonon energies were 37% too low, largely as they leave out the ions beyond the cell.", "light": "Missed. All 16 energies were too low, by 0.45 eV on average (17%; DD-r²SCAN's missed by 12% and HISS's by 11%) and by up to 1.3 in ZnO, though changes over 0.2 eV within a host all had the right sign. Ten widths in GaN were within 11% on average, but their order was unreliable.", "cross_sections": "Missed badly. 30 of 44 got a value. The 16 that release under three times their relaxation energy were off by a median factor of 10, and by up to 10⁵. The other 14 were off by a median factor of about 6,000, and by up to 10¹⁰ or more, nearly all too low, as were all 7 at attractive centres.", "barriers": "Missed. The cross-sections' own had a value for only 11, which missed by 0.02 eV on average, or as much as their size. Of the 16 classical barriers on the curves, 8 were under 0.1 eV, and the rest were 0.12 to 2.3 eV. So a high barrier or a small cross-section here doesn't show that the real capture is slow."}, "known_error": "A random sample, of 69 levels of 25 defects, was repeated in HSE06 in a cell about twice as large, at one k-point. In gaps over 2 eV the levels moved by 0.3% of the gap on average, the relaxation energies by 1.5% of their mean and the barriers by 5% of theirs. In narrower gaps those were 1.3%, 7% and 27%, the last mostly in a few cases. Cross-sections typically moved under twofold, but at worst by over 10⁵ (in Ge). By the later, fuller set of those repeats, about one in nine distances between the minima, and one in seven Huang–Rhys factors, moved by 10% or more. Searching 26 crossings in all coordinates changed their barriers by about 20% of their mean, and lowered 5 by over 0.1 eV. In a small cell, VASP's HSE06 repeated 172 sums of the two relaxation energies to 0.3% of their mean in the wider gaps, and to 0.5% in the narrower. In one more it ended in another electronic state, and was 55% higher. A barrier that rests on an extended curve is rough. Searching 61 defects again, with three times the random moves, found a lower state at 7 of their 183 stable charges (4%).", "definitions": "Q is the mass-weighted distance along the straight line from the higher charge's minimum (x = 0) to the lower's (x = 1). A charge's relaxation energy is its energy at the other's structure above its own minimum. Its phonon energy is from the cell's curvature along Q about that minimum, and its Huang–Rhys factor counts the phonons in its relaxation. A barrier on the curves is the least classical energy at which the two states meet, with the carrier at its band's edge. Tunnelling or a crossing off the line can make a real activation energy far lower, and a repulsive centre's field adds to it. Marcus's is (released − λ)²/4λ, for the mean relaxation energy λ, where the two are within twofold. A capture is inverted if it releases more than the final charge's relaxation energy. Light's energies are vertical ones, between the level and that band's edge. They're given where they lie in the gap and both charges keep the carrier on the defect, and don't show that it glows. A width is at half height, for a Gaussian. It takes one vibration along the line for all those in the cell, and so is narrower than they would give wherever soft and stiff ones both take part. A cross-section is for direct capture by many phonons alone, into one final structure, and is the coefficient over √(3kT/m), with the density-of-states mass. It leaves out capture through excited or hydrogen-like states, other vibrations, Auger capture and light, so a real one can be far larger. The carrier is taken to be in its band, though many oxides trap holes by themselves. A host's atom between the sites, with an empty site beside it, has sometimes just swung aside by about 1 Å, with its bonds whole. A small v is a vacancy.", "notes_with_values_in_HSE06_unless_they_name_another_method": ["Some of these results are doubtful; see the notes after them."], "band_gap_eV": {"HSE06": 7.82, "DD-r²SCAN": 10.58, "HISS": 8.97, "r²SCAN": 6.61}, "level_above_valence_band_eV": {"HSE06": 4.19, "DD-r²SCAN": 6.06, "HISS": 5.0, "r²SCAN": 3.38}, "distance_between_the_minima_u½Å": {"HSE06": 1.59, "DD-r²SCAN": 1.61, "HISS": 1.62, "r²SCAN": 1.59}, "longest_move_of_an_atom_Å": {"HSE06": 0.1, "DD-r²SCAN": 0.09, "HISS": 0.09, "r²SCAN": 0.1}, "part_of_each_relaxation_energy_from_ions_beyond_the_cell_eV": 0.33, "states": [{"charge": 0, "net_spin_μB": 1, "structure_in_HSE06": "One Si lies between the sites, with 3 O at 1.61 to 1.64 Å and 1 C at 1.84 Å. One O lies between the sites, with 2 Si at 1.59 to 1.87 Å and 1 K at 2.48 Å. One C lies 0.33 Å from a 2-fold site of O, with 3 Si at 1.82 to 1.84 Å. One K lies between the sites, with 8 O at 2.48 to 3.00 Å and 1 Si at 2.99 Å. A 4-fold site of Si is empty, 1.46 Å from the Si, 2.62 Å from the O and 3.29 Å from the C. A 2-fold site of O is empty, 3.07 Å from the Si, 1.47 Å from the O and 4.90 Å from the C. The two empty sites are 1.62 Å apart. Of the host's other atoms, these have drawn together: Si–Si from 3.06 to 2.47 Å.", "relaxation_energy_eV": {"HSE06": 1.17, "DD-r²SCAN": 1.24, "HISS": 1.23, "r²SCAN": 1.13}, "phonon_energy_meV": {"HSE06": 51, "DD-r²SCAN": 52, "HISS": 52, "r²SCAN": 50}, "Huang_Rhys_factor": {"HSE06": 19.0, "DD-r²SCAN": 20.0, "HISS": 20.0, "r²SCAN": 19.0}}, {"charge": -1, "net_spin_μB": 0, "structure_in_HSE06": "One Si lies between the sites, with 3 O at 1.64 to 1.67 Å and 1 C at 1.75 Å. One O lies between the sites, with 2 Si at 1.59 to 1.87 Å and 1 K at 2.48 Å. One C lies 0.35 Å from a 2-fold site of O, with 3 Si at 1.75 to 1.76 Å. One K lies between the sites, with 8 O at 2.48 to 3.02 Å and 1 Si at 3.00 Å. A 4-fold site of Si is empty, 1.53 Å from the Si, 2.65 Å from the O and 3.27 Å from the C. A 2-fold site of O is empty, 3.14 Å from the Si, 1.49 Å from the O and 4.88 Å from the C. The two empty sites are 1.62 Å apart. Of the host's other atoms, these have drawn together: Si–Si from 3.06 to 2.47 Å.", "relaxation_energy_eV": {"HSE06": 1.19, "DD-r²SCAN": 1.25, "HISS": 1.25, "r²SCAN": 1.16}, "phonon_energy_meV": {"HSE06": 55, "DD-r²SCAN": 56, "HISS": 56, "r²SCAN": 54}, "Huang_Rhys_factor": {"HSE06": 18.0, "DD-r²SCAN": 19.0, "HISS": 19.0, "r²SCAN": 18.0}}], "electron_capture": {"reaction": "C_O–K_i(0) + e⁻ → C_O–K_i(-1)", "centre": "neutral", "energy_released_eV": {"HSE06": 3.63, "DD-r²SCAN": 4.52, "HISS": 3.98, "r²SCAN": 3.23}, "Marcus's_barrier_eV": {"HSE06": 1.27, "DD-r²SCAN": 2.15, "HISS": 1.51, "r²SCAN": 0.95}, "emitted_light_eV": {"HSE06": 2.44, "DD-r²SCAN": 3.27, "HISS": 2.73, "r²SCAN": 2.07}, "its_width_at_0_K_eV": {"HSE06": 0.69, "DD-r²SCAN": 0.7, "HISS": 0.7, "r²SCAN": 0.68}, "absorbed_light_that_frees_the_carrier_eV": {"HSE06": 4.8, "DD-r²SCAN": 5.76, "HISS": 5.21, "r²SCAN": 4.36}, "doubts_on_the_cross_section": "In HSE06 the capture releases over three times its relaxation energy, where one vibration gives far too little, and other routes usually take over.", "direct_multiphonon_cross_section_at_300_K_cm²": {"HSE06": 1.3e-24, "DD-r²SCAN": "under 1e-24", "HISS": "under 1e-24", "r²SCAN": 1.2e-22}, "in_HSE06": {"coupling_eV_per_u½Å": 0.0079, "coupling_taken_at": "C_O–K_i(-1)", "Sommerfeld_factor_at_300_K": 1.0, "coefficient_at_300_K_cm³_per_s": 2.2e-17, "cross_section_cm²": {"150 K": "under 1e-24", "450 K": 7.3e-24}, "its_activation_energy_near_300_K_eV": 0.08}}, "hole_capture": {"reaction": "C_O–K_i(-1) + h⁺ → C_O–K_i(0)", "centre": "attractive", "energy_released_eV": {"HSE06": 4.19, "DD-r²SCAN": 6.06, "HISS": 5.0, "r²SCAN": 3.38}, "barrier_rests_on_an_extended_curve_in": "HSE06, HISS and r²SCAN", "barrier_on_the_curves_eV": {"DD-r²SCAN": "over 2.5", "HISS": "over 2.5"}, "Marcus's_barrier_eV": {"HSE06": 1.91, "DD-r²SCAN": "over 2.5", "HISS": "over 2.5", "r²SCAN": 1.08}, "emitted_light_eV": {"HSE06": 3.02, "DD-r²SCAN": 4.83, "HISS": 3.77, "r²SCAN": 2.25}, "its_width_at_0_K_eV": {"HSE06": 0.69, "DD-r²SCAN": 0.71, "HISS": 0.71, "r²SCAN": 0.67}, "absorbed_light_that_frees_the_carrier_eV": {"HSE06": 5.38, "DD-r²SCAN": 7.31, "HISS": 6.24, "r²SCAN": 4.54}, "doubts_on_the_cross_section": "In HSE06 the capture releases over three times its relaxation energy, where one vibration gives far too little, and other routes usually take over. An attractive centre often captures much faster through its hydrogen-like states.", "direct_multiphonon_cross_section_at_300_K_cm²": {"HSE06": "under 1e-24", "DD-r²SCAN": "under 1e-24", "HISS": "under 1e-24", "r²SCAN": 7.1e-22}, "in_HSE06": {"coupling_eV_per_u½Å": 0.0068, "coupling_taken_at": "C_O–K_i(0)", "Sommerfeld_factor_at_300_K": 63.0}}, "agreement_between_methods": {"the_level_lies": {"in the gap's upper half": "HSE06, DD-r²SCAN, HISS and r²SCAN"}, "the_lower_barrier_on_the_curves_is": {"the electron's": "HSE06, DD-r²SCAN, HISS and r²SCAN"}, "the_electron's_capture_is": {"inverted": "HSE06, DD-r²SCAN, HISS and r²SCAN"}, "the_hole's_capture_is": {"inverted": "HSE06, DD-r²SCAN, HISS and r²SCAN"}, "range_of_λ_among_the_hybrids_as_percent_of_its_mean": 5}, "atoms_in_HSE06": {"orbital_that_takes_the_carrier": "By Löwdin's projections at x = 0.5 and one k-point, which can make like atoms differ, it has 73% on C1 (mostly p), and 0% on the half of the atoms that is furthest from the defect.", "bonds_and_near_distances_that_change_most_Å_from_0_to_-1": ["O3–K1 2.949 → 2.820", "Si1–C1 1.838 → 1.753", "Si4–C1 1.842 → 1.764", "Si3–C1 1.825 → 1.753", "O4–K1 2.593 → 2.546", "O5–K1 2.876 → 2.923"], "columns": "atom | place at x = 0, in Å from the defect's middle | move to x = 1, in Å | moments at x = 0 and 1, in μB | Bader charges likewise", "nearest_atoms": ["C1 | -0.44 -2.37 -2.41 | -0.02 0.01 0.02 | 0.65 0.00 | -2.22 -2.88", "K1 | -0.89 1.44 0.73 | 0.03 -0.04 -0.04 | 0.00 0.00 | 0.87 0.87", "Si1 | -0.06 -1.05 -1.19 | -0.01 -0.04 -0.05 | 0.07 0.00 | 3.24 3.21", "O1 | 1.12 0.86 2.07 | 0.00 0.01 0.03 | 0.00 0.00 | -1.64 -1.64", "Si2 | 1.65 2.37 2.01 | 0.00 0.01 0.01 | 0.00 0.00 | 3.30 3.30", "O2 | 1.47 -0.54 -1.12 | -0.02 0.04 0.03 | 0.01 0.00 | -1.67 -1.68", "O3 | -0.47 -1.45 0.32 | 0.05 0.08 0.03 | 0.01 0.00 | -1.68 -1.68", "O4 | -0.96 0.27 -1.58 | 0.01 0.01 -0.02 | 0.00 0.00 | -1.68 -1.68", "Si3 | 0.11 -4.04 -1.93 | -0.03 0.08 -0.03 | 0.07 0.00 | 3.26 3.24", "Si4 | -1.50 -1.94 -3.85 | 0.04 -0.01 0.06 | 0.07 0.00 | 3.26 3.23", "Si5 | 2.50 0.41 3.25 | 0.01 0.01 0.01 | 0.00 0.00 | 3.34 3.34", "O5 | 0.43 3.41 2.36 | 0.00 0.01 0.00 | 0.00 0.00 | -1.68 -1.69", "O6 | -0.94 -4.59 -0.81 | 0.04 -0.08 -0.01 | 0.03 0.00 | -1.67 -1.68", "O7 | -0.53 -1.33 -5.00 | -0.07 -0.01 -0.06 | 0.02 0.00 | -1.67 -1.68"]}, "curves_in_HSE06": {"columns": "x | Q in u½Å | the cell's energy in eV above its own minimum, of C_O–K_i(0) | of C_O–K_i(-1). Brackets mark a point that the curve leaves out, as one charge's electrons are changing their state there or before it, and a dash one that wasn't obtained.", "points": ["-1.90 | -3.01 | 2.588 | 6.348", "-1.37 | -2.18 | 1.389 | 4.415", "-0.88 | -1.40 | 0.590 | 2.876", "-0.42 | -0.66 | 0.134 | 1.678", "0.00 | 0.00 | 0.000 | 0.860", "0.25 | 0.40 | 0.050 | 0.492", "0.50 | 0.79 | 0.204 | 0.222", "0.75 | 1.19 | 0.466 | 0.056", "1.00 | 1.59 | 0.838 | 0.000", "1.40 | 2.22 | 1.662 | 0.146", "1.80 | 2.85 | 2.799 | 0.608", "2.20 | 3.49 | (4.127) | 1.407", "2.62 | 4.16 | – | 2.608"]}, "host_crystal": {"primitive_cell_Å": ["4.9192 0.0000 0.0000", "-2.4596 4.2602 0.0000", "0.0000 0.0000 5.4160"], "supercell_matrix": [[-2, 1, 0], [-2, -3, 0], [2, 1, 2]], "nearest_image_Å": 13, "means_over_directions_in_r²SCAN": {"optical_permittivity": 2.4, "static_permittivity": 4.5, "mean_longitudinal_optical_phonon_meV": 124}, "masses_of_one_band_and_valley_in_HSE06": {"electron": {"density_of_states": 0.49, "harmonic_mean": 0.49}, "hole": {"density_of_states": 4.2, "harmonic_mean": 3.0}}}, "notes_on_the_results": {"notes_with_values_in_HSE06_unless_they_name_another_method": ["A level that involves a strongly relaxed state can depend on the cell. "]}, "run_times": ["HSE06 relaxation and search for lower electronic states in our DFT code, 3 runs (145 atoms): 17 to 19 s each on one H100.", "HSE06 in our DFT code: both charges' relaxations, the points of both curves, and the searches for lower electronic states (145 atoms): 118 s on one H100.", "HSE06 relaxation of the perfect supercell, and band edges in the primitive cell, in our DFT code (144 atoms): 15 s on one H200.", "HSE06 electron–phonon couplings with the band edges in our DFT code (145 atoms): 110 s on one H100.", "DD-r²SCAN in our DFT code: both charges' relaxations, the points of both curves, and the searches for lower electronic states (145 atoms): 188 s on one H100.", "DD-r²SCAN relaxation of the perfect supercell, and band edges in the primitive cell, in our DFT code (144 atoms): 14 s on one H200.", "HISS in our DFT code: both charges' relaxations, the points of both curves, and the searches for lower electronic states (145 atoms): 191 s on one H100.", "HISS relaxation of the perfect supercell, and band edges in the primitive cell, in our DFT code (144 atoms): 24 s on one H200.", "r²SCAN in our DFT code: both charges' relaxations, the points of both curves, and the searches for lower electronic states (145 atoms): 587 s on 32 vCPUs (AMD EPYC 9755).", "r²SCAN relaxation of the perfect supercell, and band edges in the primitive cell, in our DFT code (144 atoms): 10 s on 32 vCPUs (AMD EPYC)."]}